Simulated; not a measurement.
{"formula": "C15H17N3O2S", "space_group": "P-1", "property": "spin–orbit splittings at the band edges", "method": {"name": "r²SCAN with spin–orbit coupling", "program": "dft", "known_error": "In our tests on 11 semiconductors with no atom heavier than tellurium, r²SCAN's split-off energies were typically 5% under the measured ones (in Carrier and Wei, arXiv:cond-mat/0403409), while its gaps are usually too narrow, and its spin splittings have had only one test against measurement (Sakano et al., arXiv:1205.3005)."}, "notes": ["The bands, and so the gap, were made self-consistent with spin–orbit coupling, with no atom moved.", "The crystal has an inversion, which with time reversal keeps every level twofold, so no band's spins are split.", "Coordinates of k are in the reciprocal axes of the conventional cell."], "caution": "The crystal's structure or ground state is in some doubt; see the notes after the results.", "structure": {"cell": {"a": 6.899, "b": 8.225, "c": 12.594, "alpha": 88.08, "beta": 76.25, "gamma": 86.63}, "sites": [["C", "2i", 0.1419, 0.3889, 0.384], ["C", "2i", 0.1444, 0.0521, 0.7663], ["C", "2i", 0.1536, 0.7834, 0.9496], ["C", "2i", 0.1643, 0.2741, 0.4625], ["C", "2i", 0.1874, 0.3437, 0.2751], ["C", "2i", 0.2115, 0.8778, 0.7461], ["C", "2i", 0.2197, 0.761, 0.8289], ["C", "2i", 0.2309, 0.1127, 0.4342], ["C", "2i", 0.2549, 0.1854, 0.2449], ["C", "2i", 0.2771, 0.0694, 0.3237], ["C", "2i", 0.2849, 0.7992, 0.645], ["C", "2i", 0.3023, 0.6152, 0.7784], ["C", "2i", 0.3054, 0.8517, 0.534], ["C", "2i", 0.3137, 0.8518, -0.0012], ["C", "2i", 0.3457, 0.4572, 0.8302], ["H", "2i", 0.0132, 0.0897, 0.735], ["H", "2i", 0.018, 0.864, 0.9672], ["H", "2i", 0.0958, 0.5136, 0.4051], ["H", "2i", 0.1028, 0.0752, 0.8537], ["H", "2i", 0.1111, 0.6666, 0.9897], ["H", "2i", 0.1328, 0.3074, 0.5478], ["H", "2i", 0.2034, 0.0707, 0.5934], ["H", "2i", 0.2098, 0.3896, 0.8569], ["H", "2i", 0.2636, 0.1342, 0.7304], ["H", "2i", 0.2602, 0.8648, 0.0871], ["H", "2i", 0.288, 0.1537, 0.1596], ["H", "2i", 0.3297, 0.9463, 0.3011], ["H", "2i", 0.3571, 0.9707, 0.9621], ["H", "2i", 0.4003, 0.4768, 0.903], ["H", "2i", 0.401, 0.5589, 0.6105], ["H", "2i", 0.4475, 0.7698, 0.9842], ["H", "2i", 0.4564, 0.3812, 0.7741], ["O", "2i", 0.0961, 0.6016, 0.2217], ["O", "2i", 0.2164, 0.4247, 0.0958], ["N", "2i", 0.1649, 0.4639, 0.1925], ["N", "2i", 0.2442, 0.011, 0.5221], ["N", "2i", 0.3383, 0.6405, 0.6693], ["S", "2i", 0.3971, 0.7259, 0.4291]], "relaxed_in": "r²SCAN+rVV10", "starting_structure": "a measured one from the Crystallography Open Database"}, "values": {"r²SCAN_gap_without_the_coupling_eV": 1.43, "r²SCAN_gap_with_the_coupling_eV": 1.43, "valence_top_at": "zone-boundary point k = (0.5, 0.5, 0)", "conduction_bottom_at": "zone-boundary point k = (0, 0, 0.5)", "valence_spin_splitting_meV": 0, "valence_spin_splitting_coefficient_α_eV_Å": 0, "conduction_spin_splitting_meV": 0, "conduction_spin_splitting_coefficient_α_eV_Å": 0}, "ground_state": {"method": "r²SCAN+rVV10", "program": "dft", "energy_above_hull_meV_per_atom": 244, "magnetic_order": "none"}, "notes_on_the_results": {"notes": ["Without the coupling, neither edge is a threefold level that lies clear of the other bands, so no split-off energy is given.", "The remaining notes are on the crystal's structure and ground state.", "In our tests on crystals of molecules, so narrow a gap in r²SCAN+rVV10 was typically 25 to 40% narrower than HSE06's, which may itself be too narrow."]}, "run_times": {"this_property": ["r²SCAN single point, 2 runs (76 atoms): 22 s (18 k-points) and 39 s (72 k-points) on 16 vCPUs (Intel Xeon).", "r²SCAN single point with band energies, 2 runs (76 atoms, 18 k-points): 25 s (bands at 45 k-points) and 76 s (bands at 96 k-points) on 16 vCPUs (Intel Xeon).", "r²SCAN+SOC single point with band energies (76 atoms, 18 k-points, with a search for the band edges over many further k-points): 54 s on 16 vCPUs (Intel Xeon).", "Together these used 58 vCPU-minutes."]}}